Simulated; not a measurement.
{"formula": "Ge2OF4", "space_group": "Cc", "property": "infrared spectrum", "method": {"name": "r²SCAN+rVV10, from the harmonic vibrations at Γ and the Born charges, with the response to a field in r²SCAN", "program": "dft", "known_error": "In our tests of r²SCAN on 200 measured infrared and Raman lines of 41 crystals, half of the frequencies were within 1.6% and nine in ten within 7%, soft ones worst, but no intensity was compared with a measurement."}, "notes": ["By symmetry, the optical modes are 19A′ + 20A″, seen in both Raman and infrared spectra.", "Only a few kinds of bond are examined in naming a mode's motion, so it may also stretch others.", "The lines are at their harmonic, transverse frequencies. Stability away from Γ wasn't calculated. Intensities are areas, averaged over directions and for a mole of the formula as it's written. A relative one has the largest as 100. Brackets give the direction of the field that is absorbed. Only the main shares of the kinetic energy are given.", "The remaining notes are on the crystal's structure and ground state.", "The gap of a halide in r²SCAN+rVV10 is typically 25 to 35% too narrow, by our tests."], "caution": "Some of these results are doubtful; see the notes after them.", "structure": {"cell": {"a": 5.458, "b": 18.703, "c": 5.25, "beta": 121.46}, "sites": [["Ge", "4a", 0, 0.0539, 0], ["Ge", "4a", 0.0361, 0.335, 0.6985], ["O", "4a", 0.249, 0.1264, 0.1844], ["F", "4a", 0.0463, 0.3283, 0.3803], ["F", "4a", 0.1176, 0.253, 0.8659], ["F", "4a", 0.2304, 0.0105, 0.8584], ["F", "4a", 0.3431, 0.3844, 0.9287]], "relaxed_in": "r²SCAN+rVV10", "starting_structure": "a calculated one from the Alexandria database"}, "values": {"infrared_active_lines": 39, "strongest_line_cm-1": 934, "its_intensity_km_per_mol": 315, "total_intensity_km_per_mol": 2165, "highest_polar_longitudinal_frequency_cm-1": 969, "lines": [{"frequency_cm-1": 28, "symmetry": "A″ (∥ b)", "relative_intensity": 0, "raman_active": true, "kinetic_energy": "Ge 49%, F 35%, O 17%"}, {"frequency_cm-1": 35, "symmetry": "A′ (⊥ b)", "relative_intensity": 0, "raman_active": true, "kinetic_energy": "F 63%, Ge 32%"}, {"frequency_cm-1": 43, "symmetry": "A′ (⊥ b)", "relative_intensity": 0, "raman_active": true, "kinetic_energy": "F 84%"}, {"frequency_cm-1": 44, "symmetry": "A″ (∥ b)", "relative_intensity": 0, "raman_active": true, "kinetic_energy": "F 65%, Ge 34%"}, {"frequency_cm-1": 60, "symmetry": "A′ (⊥ b)", "relative_intensity": 3, "raman_active": true, "kinetic_energy": "Ge 52%, F 45%"}, {"frequency_cm-1": 84, "symmetry": "A′ (⊥ b)", "relative_intensity": 1, "raman_active": true, "kinetic_energy": "F 53%, Ge 46%"}, {"frequency_cm-1": 87, "symmetry": "A″ (∥ b)", "relative_intensity": 0, "raman_active": true, "kinetic_energy": "F 61%, Ge 25%"}, {"frequency_cm-1": 95, "symmetry": "A″ (∥ b)", "relative_intensity": 0, "raman_active": true, "kinetic_energy": "Ge 67%, F 32%"}, {"frequency_cm-1": 100, "symmetry": "A′ (⊥ b)", "relative_intensity": 1, "raman_active": true, "kinetic_energy": "F 68%, O 20%"}, {"frequency_cm-1": 114, "symmetry": "A″ (∥ b)", "relative_intensity": 0, "raman_active": true, "kinetic_energy": "F 51%, Ge 45%"}, {"frequency_cm-1": 129, "symmetry": "A′ (⊥ b)", "relative_intensity": 5, "raman_active": true, "kinetic_energy": "F 57%, Ge 31%"}, {"frequency_cm-1": 134, "symmetry": "A″ (∥ b)", "relative_intensity": 0, "raman_active": true, "kinetic_energy": "F 72%, Ge 15%"}, {"frequency_cm-1": 150, "symmetry": "A′ (⊥ b)", "relative_intensity": 7, "raman_active": true, "kinetic_energy": "F 66%, Ge 31%"}, {"frequency_cm-1": 158, "symmetry": "A″ (∥ b)", "relative_intensity": 4, "raman_active": true, "kinetic_energy": "F 66%, Ge 31%"}, {"frequency_cm-1": 191, "symmetry": "A′ (⊥ b)", "relative_intensity": 11, "raman_active": true, "kinetic_energy": "F 65%, Ge 29%"}, {"frequency_cm-1": 195, "symmetry": "A″ (∥ b)", "relative_intensity": 12, "raman_active": true, "kinetic_energy": "F 54%, Ge 43%"}, {"frequency_cm-1": 216, "symmetry": "A″ (∥ b)", "relative_intensity": 29, "raman_active": true, "kinetic_energy": "F 76%, Ge 18%"}, {"frequency_cm-1": 219, "symmetry": "A′ (⊥ b)", "relative_intensity": 18, "raman_active": true, "kinetic_energy": "F 65%, Ge 23%"}, {"frequency_cm-1": 231, "symmetry": "A″ (∥ b)", "relative_intensity": 0, "raman_active": true, "kinetic_energy": "O 40%, F 38%, Ge 22%"}, {"frequency_cm-1": 239, "symmetry": "A′ (⊥ b)", "relative_intensity": 72, "raman_active": true, "kinetic_energy": "F 41%, O 36%, Ge 23%"}, {"frequency_cm-1": 243, "symmetry": "A′ (⊥ b)", "relative_intensity": 13, "raman_active": true, "kinetic_energy": "F 87%"}, {"frequency_cm-1": 247, "symmetry": "A″ (∥ b)", "relative_intensity": 0, "raman_active": true, "kinetic_energy": "F 84%"}, {"frequency_cm-1": 268, "symmetry": "A′ (⊥ b)", "relative_intensity": 4, "raman_active": true, "kinetic_energy": "F 69%, O 19%"}, {"frequency_cm-1": 268, "symmetry": "A″ (∥ b)", "relative_intensity": 31, "raman_active": true, "kinetic_energy": "F 44%, O 37%, Ge 20%"}, {"frequency_cm-1": 298, "symmetry": "A′ (⊥ b)", "relative_intensity": 21, "raman_active": true, "kinetic_energy": "F 61%, Ge 28%"}, {"frequency_cm-1": 310, "symmetry": "A″ (∥ b)", "relative_intensity": 3, "raman_active": true, "kinetic_energy": "F 92%"}, {"frequency_cm-1": 344, "symmetry": "A″ (∥ b)", "relative_intensity": 3, "raman_active": true, "kinetic_energy": "F 63%, Ge 35%", "motion": "stretches Ge–F"}, {"frequency_cm-1": 411, "symmetry": "A″ (∥ b)", "relative_intensity": 40, "raman_active": true, "kinetic_energy": "F 66%, Ge 21%", "motion": "stretches Ge–F"}, {"frequency_cm-1": 419, "symmetry": "A′ (⊥ b)", "relative_intensity": 32, "raman_active": true, "kinetic_energy": "F 65%, Ge 30%", "motion": "stretches Ge–F"}, {"frequency_cm-1": 451, "symmetry": "A′ (⊥ b)", "relative_intensity": 7, "raman_active": true, "kinetic_energy": "O 57%, Ge 34%"}, {"frequency_cm-1": 452, "symmetry": "A″ (∥ b)", "relative_intensity": 0, "raman_active": true, "kinetic_energy": "O 46%, F 30%, Ge 23%"}, {"frequency_cm-1": 660, "symmetry": "A″ (∥ b)", "relative_intensity": 21, "raman_active": true, "kinetic_energy": "F 81%, Ge 19%", "motion": "stretches Ge–F"}, {"frequency_cm-1": 665, "symmetry": "A′ (⊥ b)", "relative_intensity": 63, "raman_active": true, "kinetic_energy": "F 80%, Ge 19%", "motion": "stretches Ge–F"}, {"frequency_cm-1": 710, "symmetry": "A′ (⊥ b)", "relative_intensity": 6, "raman_active": true, "kinetic_energy": "F 80%, Ge 17%", "motion": "stretches Ge–F"}, {"frequency_cm-1": 717, "symmetry": "A″ (∥ b)", "relative_intensity": 6, "raman_active": true, "kinetic_energy": "F 82%, Ge 17%", "motion": "stretches Ge–F"}, {"frequency_cm-1": 726, "symmetry": "A′ (⊥ b)", "relative_intensity": 43, "raman_active": true, "kinetic_energy": "F 75%, Ge 25%", "motion": "stretches Ge–F"}, {"frequency_cm-1": 733, "symmetry": "A″ (∥ b)", "relative_intensity": 48, "raman_active": true, "kinetic_energy": "F 77%, Ge 23%", "motion": "stretches Ge–F"}, {"frequency_cm-1": 906, "symmetry": "A″ (∥ b)", "relative_intensity": 80, "raman_active": true, "kinetic_energy": "O 89%", "motion": "stretches Ge–O"}, {"frequency_cm-1": 934, "symmetry": "A′ (⊥ b)", "relative_intensity": 100, "raman_active": true, "kinetic_energy": "O 87%", "motion": "stretches Ge–O"}]}, "ground_state": {"method": "r²SCAN+rVV10", "program": "dft", "energy_above_hull_meV_per_atom": 121, "magnetic_order": "none"}, "notes_on_the_results": {"notes": ["The Born charges, as means over directions and each element's atoms, are 2.85 for Ge, −1.53 for O and −1.04 for F. A line's dipole needn't follow from the mean Born charges, since their principal values run from 2.06 to 3.69 for Ge, from −2.92 to −0.79 for O and from −2.45 to −0.33 for F.", "The stiffness against its softest strain is too small, or too uncertain, to tell whether the structure is mechanically stable.", "The remaining notes are on the crystal's structure and ground state.", "The crystal's relaxation moved far from the starting structure."]}, "run_times": {"this_property": ["r²SCAN+rVV10 finite-difference Γ-point phonons with their ground state (14 atoms, 48 k-points): 3.2 min on 16 vCPUs (Intel Xeon).", "r²SCAN DFPT permittivity and Born charges with their ground state (14 atoms, 48 k-points, further k-points of its own for the field's response): 11 s on 16 vCPUs (AMD EPYC).", "Together these used 55 vCPU-minutes."]}}